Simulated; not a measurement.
{"formula": "CaSeO4", "space_group": "P2_1/c", "property": "electronic permittivity and Born charges", "method": {"name": "HSE06 perturbation theory, with the ions held, on the structure from r²SCAN", "program": "dft", "known_error": "In our tests of HSE06 on 19 crystals without moments, the electronic permittivity was typically 2% from the measured one, and at worst 35% too low."}, "notes": ["The indices and the reflectance, at normal incidence, hold well below the gap and above the vibrations, and the polarisability is by Clausius and Mossotti's relation. A single permittivity is a mean over directions, and the single index and the reflectance follow from the mean electronic permittivity. The principal indices are listed lowest first, and the birefringence is their spread.", "Tensors have x along a and y in the plane of a and b, and a Born tensor is that of the atom at its site's listed position, with a row for each direction of the field. An element's sites are numbered in the structure's order.", "The structure's stability wasn't tested in HSE06.", "The remaining notes are on the crystal's structure and ground state.", "A real form can lie above another if it is made at high pressure or temperature. DFT can also misrank two forms, as r²SCAN puts rutile above anatase, and hcp Co above bcc.", "The gap in r²SCAN is typically 20 to 30% too narrow, by our tests."], "caution": "The crystal's structure or ground state is in some doubt; see the notes after the results.", "structure": {"cell": {"a": 6.691, "b": 7.088, "c": 8.316, "beta": 127.12}, "sites": [["Ca", "4e", 0.1876, 0.149, 0.2788], ["Se", "4e", 0.3107, 0.6621, 0.195], ["O", "4e", 0.1197, 0.6546, 0.607], ["O", "4e", 0.1772, 0.5008, 0.2438], ["O", "4e", 0.3432, 0.6018, 0.0208], ["O", "4e", 0.3993, 0.2095, 0.1131]], "relaxed_in": "r²SCAN", "starting_structure": "a calculated one from the Materials Project"}, "values": {"electronic_permittivity": 2.87, "refractive_index": 1.69, "principal_refractive_indices": [1.678, 1.68, 1.726], "birefringence": 0.048, "reflectance_below_the_gap": 0.067, "electronic_polarisability_Å3_per_formula_unit": 7.21, "electronic_permittivity_tensor": [[2.98, 0, 0.01], [0, 2.82, 0], [0.01, 0, 2.82]], "born_charges_e": [{"site": "Ca", "mean": 2.63, "tensor": [[2.65, 0.31, 0.01], [-0.06, 2.61, -0.07], [-0.02, -0.15, 2.62]]}, {"site": "Se", "mean": 3.34, "tensor": [[3.52, -0.2, -0.08], [-0.06, 3.28, 0.17], [-0.05, 0.1, 3.22]]}, {"site": "O1", "mean": -1.54, "tensor": [[-1.4, -0.41, -0.16], [-0.43, -1.79, -0.14], [-0.14, -0.08, -1.44]]}, {"site": "O2", "mean": -1.48, "tensor": [[-1.66, -0.3, 0.07], [-0.43, -1.76, 0.07], [0.1, 0.17, -1.03]]}, {"site": "O3", "mean": -1.5, "tensor": [[-1.64, 0.25, 0.36], [0.18, -1.24, -0.36], [0.41, -0.24, -1.62]]}, {"site": "O4", "mean": -1.45, "tensor": [[-1.48, 0.06, -0.2], [0.09, -1.1, 0.28], [-0.31, 0.32, -1.75]]}]}, "ground_state": {"method": "r²SCAN", "program": "dft", "energy_above_hull_meV_per_atom": 8, "magnetic_order": "none"}, "notes_on_the_results": {"notes": ["The remaining notes are on the crystal's structure and ground state.", "The crystal lies 8 meV per atom above another structure of this formula, one from the Materials Project in space group Cmce."]}, "run_times": {"this_property": ["HSE06 single point (24 atoms, 8 k-points): 18 s on 16 vCPUs (AMD EPYC).", "HSE06 DFPT permittivity and Born charges with their ground state (24 atoms, 8 k-points, further k-points of its own for the field's response): 2.0 min on 16 vCPUs (Intel Xeon).", "Together these used 37 vCPU-minutes."]}}